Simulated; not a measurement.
{"formula": "Ce2ThS5", "space_group": "Pnma", "property": "refractive index and optical absorption", "method": {"name": "r²SCAN by independent particles, moved to HSE06's gap, without excitons, local fields, phonons or spin–orbit coupling", "program": "dft", "known_error": "We have no test on magnets, and in our tests on 54 other crystals with direct gaps over 1.2 eV, it missed the refractive index measured below the gap by 3% on average."}, "notes": ["Spin–orbit coupling, which is left out, splits a partly filled f shell, and may change the gap and this spectrum markedly.", "The onsets share the error of HSE06's gap. We have no test on such magnets, and in our tests on 44 magnetic insulators of 3d metals HSE06 missed the measured gap by 0.7 eV on average.", "The remaining notes are on the crystal's structure and ground state.", "r²SCAN leaves the 4f electron of trivalent Ce at the Fermi level, which can make an insulator a metal. A partly filled 4f shell has several states in r²SCAN, and a calculation can end in one that is up to 0.1 eV per atom above the lowest.", "Beside the open 4f shell of trivalent Ce, Eu or Yb, the gap in r²SCAN usually opens at the 4f levels, and was 4 to 8 times too narrow in our tests on five oxides.", "r²SCAN can choose the wrong magnetic order, or give one to a crystal that really has none."], "caution": "Some of these results are doubtful; see the notes after them.", "values": {"refractive_index_at_long_wavelengths": 2.52, "electronic_permittivity": 6.33, "refractive_index_at_589_nm": 2.68, "refractive_index_at_589_nm_by_polarisation": {"along a": 2.65, "along b": 2.75, "along c": 2.64}, "birefringence_at_long_wavelengths": 0.038, "birefringence_at_589_nm": 0.105, "abbe_number": null, "onset_of_direct_absorption_at_1_per_μm_eV": 2.25, "onset_above_band_gap_eV": 0.05, "onset_of_direct_absorption_at_10_per_μm_eV": 3.83, "direct_absorption_at_589_nm_per_μm": 0, "efficiency_of_an_ideal_solar_cell_0.5_μm_thick_by_direct_absorption_percent": 15.4}, "structure": {"cell": {"a": 12.115, "b": 8.309, "c": 7.613}, "sites": [["Ce", "8d", 0.1776, 0.0008, 0.017], ["Th", "4c", 0.009, 0.25, 0.5749], ["S", "4c", 0.0027, 0.25, 0.9573], ["S", "4c", 0.1873, 0.25, 0.3312], ["S", "4c", 0.284, 0.25, 0.8001], ["S", "8d", 0.0995, 0.542, 0.6614]], "relaxed_in": "r²SCAN", "starting_structure": "a calculated one from the Materials Project"}, "ground_state": {"method": "r²SCAN", "program": "dft", "energy_above_hull_meV_per_atom": 0, "magnetic_order": "ferromagnetic", "kind_of_order_is_decided_in_this_method": false}, "notes_on_the_results": {"notes": ["Every transition is moved up by 1.60 eV, which makes the least direct gap 2.19 eV, as in HSE06. That is also its band gap.", "The transition across r²SCAN's least direct gap, at Γ, is weak: its Kane energy 2|p|²/m is 0.07 eV, as a mean over polarisations (0.00 along a, 0.21 along b and 0.00 along c). The first transition at that point whose mean Kane energy is 1 eV or more lies 2.19 eV higher.", "Some polarisation reaches 1 per μm at 2.20 eV, and at 2.38 eV all of them do, a spread of 0.18 eV. By axis, it is first reached at 2.35 eV along a, 2.20 eV along b and 2.38 eV along c.", "Up to 9 eV, the mean ε₂, smoothed by 0.1 eV, has peaks of 0.82 at 2.6 eV and 9.3 at 6.5 eV.", "The mean index rises by 0.0804 from 656 to 486 nm, for an Abbe number of 20.9, which doesn't count, since the crystal absorbs at or near those wavelengths.", "Sunlight (AM1.5G) offers 10.7 mA/cm² above the band gap of 2.19 eV, of which a film 500 nm thick on a mirror, with no reflection at its front, absorbs 8.9. With only the radiative loss of a perfect absorber with that gap, a film's efficiency would be 15.4%. That is as uncertain as the absorption near the edge.", "The shift exceeds the gap that it corrects, so the strength of the absorption near the edge is uncertain. Where that absorption is strong, the index is uncertain too, even at long wavelengths. In a magnet one shift for all transitions is crude, and those within an ion's own shell, which colour many such crystals, are missing. r²SCAN misplaces the f levels of Ce, so the transitions from or to them are unreliable.", "The remaining notes are on the crystal's structure and ground state.", "The magnetic order is undecided, since the runs disagree on how the lowest states rank."]}, "run_times": {"this_property": ["HSE06 single point with band energies (32 atoms, 12 k-points, bands at 6 k-points, spin-polarised): 51 min on 32 vCPUs (AMD EPYC).", "r²SCAN single point with independent-particle optics, with its SCF unconverged, 4 runs (32 atoms, 60 k-points, spin-polarised): from 10 min to 26 min (both of those: 285 empty bands) on 16 vCPUs (AMD EPYC), summing to 69 min.", "r²SCAN single point with independent-particle optics, 2 runs (32 atoms, 60 k-points, spin-polarised): 52 min (1 k-point for the optics, 191 empty bands) and 1.9 h (285 empty bands, k·p interpolation between the k-points) on 32 vCPUs (Intel Xeon).", "Together these used 134 vCPU-hours."]}}